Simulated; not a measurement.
{"formula": "Ca2InNbO6", "space_group": "P2_1/c", "property": "orbital make-up of the electronic states", "method": {"name": "r²SCAN, with Löwdin's projections of the states", "program": "our DFT code", "known_error": "In our tests on 61 crystals, our DFT code and VASP agreed within 0.05 eV on a centre and 1 point on a share nine times in ten, but another choice of orbitals often changes a share by 10 to 60% of itself, and typically moves a centre by 0.1 eV, or by 0.3 for an early metal's d and 0.7 for a metal's p."}, "notes": ["Our DFT code projects the states on free atoms' orbitals, made orthogonal by Löwdin's method, and our own script averages over energy, so counts and shares are approximate.", "A shell's centre is the mean energy of the middle 80% of its filled states, over all its element's atoms, and its marks are the means around their 10% and 90% points. Its count includes its share of the bonds, so a formally empty shell has one too.", "What a shell has below the lowest energy that is counted, as in the 2s bands of N, O and F, is left out, so its count can be short.", "Energies are from the valence-band top, and states are counted down to −12 eV, or −17 for In 5s. A shell may have gaps between its marks, so its centre is a mean and needn't be a level. Weight in a distant band can pull a mark far out, and the centre too.", "The shares of the highest filled and the lowest empty state are means over any states that are degenerate with them. Those within 0.3 eV can differ, since a flatter band nearby can outweigh that state.", "The rest of the states lies in shells that aren't named, such as most elements' outer s, or in no orbital, as between the atoms. Most metals' empty p shells aren't projected on, so their neighbours' counts and shares take in part of that weight.", "The empty d shell of Ca is projected on for the shares, and not for the counts.", "The d shell of Ca is wide enough to take in part of the neighbours' states, so its weight in the filled states can be too high.", "These states are calculated without spin–orbit coupling, which would split In 5p.", "The remaining notes are on the crystal's structure and ground state.", "In a wide-gap oxide of Ti, V, Nb, Ta, Mo or W, the gap in r²SCAN is typically 0 to 15% below the measured edge of absorption, by our tests."], "structure": {"cell": {"a": 5.512, "b": 5.722, "c": 9.634, "beta": 124.74}, "sites": [["Ca", "4e", 0.2327, 0.0552, 0.7473], ["In", "2a", 0, 0, 0], ["Nb", "2d", 0.5, 0, 0.5], ["O", "4e", 0.1564, 0.1897, 0.4486], ["O", "4e", 0.2547, 0.7123, 0.4403], ["O", "4e", 0.3669, 0.0407, 0.2609]], "relaxed_in": "r²SCAN", "starting_structure": "a calculated one from the Open Quantum Materials Database"}, "values": {"filled_shells": {"In 5s": {"electrons_per_atom": 0.6, "centre_eV": -5.17, "lower_mark_eV": -12.2, "upper_mark_eV": -3.1}, "In 5p": {"electrons_per_atom": 0.7, "centre_eV": -3.02, "lower_mark_eV": -4.0, "upper_mark_eV": -1.2}, "Nb 4d": {"electrons_per_atom": 2.6, "centre_eV": -3.16, "lower_mark_eV": -4.3, "upper_mark_eV": -1.9}, "O 2p": {"electrons_per_atom": 5.1, "centre_eV": -1.59, "lower_mark_eV": -3.8, "upper_mark_eV": -0.2}}, "shares_within_0.3_eV_of_the_valence_band_top_percent": {"O 2p": 95, "Ca 3d": 2, "the rest": 3}, "shares_within_0.3_eV_of_the_conduction_band_bottom_percent": {"Nb 4d": 61, "O 2p": 16, "In 5s": 13, "Ca 3d": 3, "In 5p": 1, "the rest": 6}, "shares_of_the_highest_filled_state_percent": {"O 2p": 95, "Ca 3d": 1, "the rest": 4}, "shares_of_the_lowest_empty_state_percent": {"Nb 4d": 58, "In 5s": 20, "O 2p": 12, "Ca 3d": 1, "the rest": 9}}, "ground_state": {"method": "r²SCAN", "program": "our DFT code", "energy_above_hull_meV_per_atom": 0, "magnetic_order": "none"}, "run_times": {"this_property": ["Our DFT code, r²SCAN single point with density of states, 2 runs (20 atoms, 100 k-points, 700-point k-mesh for the density of states): 33 to 35 s each on 16 vCPUs (AMD EPYC).", "Of these, the runs added for the analysis of the shells (methods run: r²SCAN) used 8.8 vCPU-minutes.", "Of these, the runs added for the analysis of the band edges (methods run: r²SCAN) used 9.3 vCPU-minutes.", "A calculation may also rest on runs that weren't added for it."]}}